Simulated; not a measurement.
{"series": "GaN with n Sc on cation sites, in a cell of 48 formula units, with the dopants in quasi-random arrangement 3, stress-free", "what_changes": "the number n", "about": "These values are gathered from the members' own records, and the series may have further members that aren't given here. A pair of members is compared in the methods that have both. The methods disagree on it if two put it in opposite orders, each by more than any stated margin, and it's otherwise too close to tell if one is within that margin. Signs are counted likewise. A percentage is null where the mean size is within the margin. Agreement between methods doesn't show that they're right.", "quantities": [{"quantity": "the rock salt phase's energy over the wurtzite phase's, in meV per formula unit", "methods_and_checks": ["DFT, from structures that the learned potential PET-MAD proposed. Each semilocal functional has its own relaxations, and any other method is a single point on those of r²SCAN+rVV10. Rock salt's cations are always quasi-random. The nearest checks against measurements follow, for r²SCAN+rVV10. The dopant's share past which rock salt is lower than wurtzite, against where it first appears in films: 33% off on 4 values (mark 25%). This missed our marks. It's 49% against 35 to 40% in AlScN, 37% against 58% in ZnMgO, and 19% against 30% in AlCrN."], "members": [{"member": "n = 0 (Ga48N48)", "r²SCAN+rVV10": 891.3, "r²SCAN": 947.1, "PBEsol": 860.5, "LDA": 880.6, "HSE06": 955.1, "RPA@r²SCAN": 882.7}, {"member": "n = 8 (Ga40Sc8N48)", "r²SCAN+rVV10": 593.8, "r²SCAN": 650.1, "PBEsol": 566.0, "LDA": 569.6, "HSE06": 659.4}, {"member": "n = 12 (Ga36Sc12N48)", "r²SCAN+rVV10": 467.0, "r²SCAN": 523.5, "PBEsol": 442.9, "LDA": 439.7, "HSE06": 531.5}, {"member": "n = 16 (Ga32Sc16N48)", "r²SCAN+rVV10": 358.3, "r²SCAN": 414.5, "PBEsol": 336.4, "LDA": 327.5, "HSE06": 420.2}, {"member": "n = 20 (Ga28Sc20N48)", "r²SCAN+rVV10": 241.8, "r²SCAN": 297.8, "PBEsol": 223.7, "LDA": 208.7, "HSE06": 301.8}, {"member": "n = 24 (Ga24Sc24N48)", "r²SCAN+rVV10": 135.8, "r²SCAN": 191.1, "PBEsol": 120.0, "LDA": 100.3, "HSE06": 193.2}], "agreement": {"margin": 2.0, "all methods": {"on_each_member's_sign": {"agree": 6, "disagree": 0}, "on_each_pair's_order": {"agree": 15, "disagree": 0}}, "r²SCAN against r²SCAN+rVV10": {"on_each_member's_sign": {"agree": 6, "disagree": 0}, "on_each_pair's_order": {"agree": 15, "disagree": 0}, "mean_difference": 56.0, "mean_absolute_difference_as_percent_of_the_mean_size": 12.5, "mean_absolute_difference_in_changes_between_members_as_percent_of_their_mean_size": 0.2}, "PBEsol against r²SCAN+rVV10": {"on_each_member's_sign": {"agree": 6, "disagree": 0}, "on_each_pair's_order": {"agree": 15, "disagree": 0}, "mean_difference": -23.1, "mean_absolute_difference_as_percent_of_the_mean_size": 5.2, "mean_absolute_difference_in_changes_between_members_as_percent_of_their_mean_size": 2.2}, "LDA against r²SCAN+rVV10": {"on_each_member's_sign": {"agree": 6, "disagree": 0}, "on_each_pair's_order": {"agree": 15, "disagree": 0}, "mean_difference": -26.9, "mean_absolute_difference_as_percent_of_the_mean_size": 6.0, "mean_absolute_difference_in_changes_between_members_as_percent_of_their_mean_size": 3.1}, "HSE06 against r²SCAN+rVV10": {"on_each_member's_sign": {"agree": 6, "disagree": 0}, "on_each_pair's_order": {"agree": 15, "disagree": 0}, "mean_difference": 62.2, "mean_absolute_difference_as_percent_of_the_mean_size": 13.9, "mean_absolute_difference_in_changes_between_members_as_percent_of_their_mean_size": 1.1}}}, {"quantity": "the wurtzite phase's gap, in eV", "methods_and_checks": ["DFT, from structures that the learned potential PET-MAD proposed. Each semilocal functional has its own relaxations, and any other method is a single point on those of r²SCAN+rVV10. The gap counts a defect's level. The nearest checks against measurements follow. The HSE06 gap, against AlScN, AlBN, AlYN and ZnMgO films: 12% off on 13 values (mark 10%); the changes are 39% off; 7 of 8 go the right way. This missed our marks."], "members": [{"member": "n = 0 (Ga48N48)", "r²SCAN+rVV10": 2.37, "r²SCAN": 2.36, "PBEsol": 1.89, "LDA": 2.13, "HSE06": 3.26, "G₀W₀@r²SCAN": 3.6}, {"member": "n = 8 (Ga40Sc8N48)", "r²SCAN+rVV10": 2.7, "r²SCAN": 2.69, "PBEsol": 2.24, "LDA": 2.47, "HSE06": 3.55}, {"member": "n = 12 (Ga36Sc12N48)", "r²SCAN+rVV10": 2.74, "r²SCAN": 2.74, "PBEsol": 2.3, "LDA": 2.51, "HSE06": 3.57}, {"member": "n = 16 (Ga32Sc16N48)", "r²SCAN+rVV10": 2.82, "r²SCAN": 2.83, "PBEsol": 2.38, "LDA": 2.58, "HSE06": 3.63}, {"member": "n = 20 (Ga28Sc20N48)", "r²SCAN+rVV10": 2.83, "r²SCAN": 2.86, "PBEsol": 2.41, "LDA": 2.57, "HSE06": 3.63}, {"member": "n = 24 (Ga24Sc24N48)", "r²SCAN+rVV10": 2.96, "r²SCAN": 3.02, "PBEsol": 2.52, "LDA": 2.56, "HSE06": 3.73}], "agreement": {"margin": 0.03, "all methods": {"on_each_member's_sign": {"agree": 6, "disagree": 0}, "on_each_pair's_order": {"agree": 11, "disagree": 0, "too_close_to_tell": 4}}, "r²SCAN against r²SCAN+rVV10": {"on_each_member's_sign": {"agree": 6, "disagree": 0}, "on_each_pair's_order": {"agree": 14, "disagree": 0, "too_close_to_tell": 1}, "mean_difference": 0.0133, "mean_absolute_difference_as_percent_of_the_mean_size": 0.7, "mean_absolute_difference_in_changes_between_members_as_percent_of_their_mean_size": 14.0}, "PBEsol against r²SCAN+rVV10": {"on_each_member's_sign": {"agree": 6, "disagree": 0}, "on_each_pair's_order": {"agree": 14, "disagree": 0, "too_close_to_tell": 1}, "mean_difference": -0.447, "mean_absolute_difference_as_percent_of_the_mean_size": 16.3, "mean_absolute_difference_in_changes_between_members_as_percent_of_their_mean_size": 10.5}, "LDA against r²SCAN+rVV10": {"on_each_member's_sign": {"agree": 6, "disagree": 0}, "on_each_pair's_order": {"agree": 12, "disagree": 0, "too_close_to_tell": 3}, "mean_difference": -0.267, "mean_absolute_difference_as_percent_of_the_mean_size": 9.7, "mean_absolute_difference_in_changes_between_members_as_percent_of_their_mean_size": 27.5}, "HSE06 against r²SCAN+rVV10": {"on_each_member's_sign": {"agree": 6, "disagree": 0}, "on_each_pair's_order": {"agree": 13, "disagree": 0, "too_close_to_tell": 2}, "mean_difference": 0.825, "mean_absolute_difference_as_percent_of_the_mean_size": 30.1, "mean_absolute_difference_in_changes_between_members_as_percent_of_their_mean_size": 22.5}}}, {"quantity": "the barrier to uniform reversal by the layered hexagonal structure, in meV per formula unit", "methods_and_checks": ["DFT, from structures that the learned potential PET-MAD proposed. Each semilocal functional has its own relaxations, and any other method is a single point on those of r²SCAN+rVV10. A barrier is its top over the starting state, so it leaves out the larger climb from any lower structure on the way. Barriers have no measured values. The nearest checks against measurements follow, for r²SCAN+rVV10. The steepest slope of a uniform reversal's energy against its polarisation, in stress-free cells, against alloy films' coercive fields: 4.0 times as large on 9 values (mark 50%). This missed our marks. In clamped AlScN it's 6 times. Films switch by nuclei and moving walls. That slope's relative changes, against those of coercive fields: the changes are 39% off; 12 of 14 go the right way. This met our marks."], "members": [{"member": "n = 0 (Ga48N48)", "r²SCAN+rVV10": 490.2, "r²SCAN": 495.4, "PBEsol": 468.1, "LDA": 487.0, "HSE06": 489.7, "RPA@r²SCAN": 488.3}, {"member": "n = 8 (Ga40Sc8N48)", "r²SCAN+rVV10": 339.5, "r²SCAN": 349.0, "PBEsol": 319.4, "LDA": 328.0, "HSE06": 345.7}, {"member": "n = 12 (Ga36Sc12N48)", "r²SCAN+rVV10": 264.7, "r²SCAN": 275.4, "PBEsol": 246.2, "LDA": 249.9, "HSE06": 272.8}, {"member": "n = 16 (Ga32Sc16N48)", "r²SCAN+rVV10": 203.2, "r²SCAN": 214.8, "PBEsol": 185.2, "LDA": 185.0, "HSE06": 212.4}, {"member": "n = 20 (Ga28Sc20N48)", "r²SCAN+rVV10": 136.2, "r²SCAN": 148.0, "PBEsol": 119.7, "LDA": 115.8, "HSE06": 145.7}, {"member": "n = 24 (Ga24Sc24N48)", "r²SCAN+rVV10": 78.9, "r²SCAN": 90.4, "PBEsol": 63.8, "LDA": 57.8, "HSE06": 87.4}], "agreement": {"margin": 2.0, "all methods": {"on_each_member's_sign": {"agree": 6, "disagree": 0}, "on_each_pair's_order": {"agree": 15, "disagree": 0}}, "r²SCAN against r²SCAN+rVV10": {"on_each_member's_sign": {"agree": 6, "disagree": 0}, "on_each_pair's_order": {"agree": 15, "disagree": 0}, "mean_difference": 10.1, "mean_absolute_difference_as_percent_of_the_mean_size": 4.0, "mean_absolute_difference_in_changes_between_members_as_percent_of_their_mean_size": 1.5}, "PBEsol against r²SCAN+rVV10": {"on_each_member's_sign": {"agree": 6, "disagree": 0}, "on_each_pair's_order": {"agree": 15, "disagree": 0}, "mean_difference": -18.4, "mean_absolute_difference_as_percent_of_the_mean_size": 7.3, "mean_absolute_difference_in_changes_between_members_as_percent_of_their_mean_size": 1.7}, "LDA against r²SCAN+rVV10": {"on_each_member's_sign": {"agree": 6, "disagree": 0}, "on_each_pair's_order": {"agree": 15, "disagree": 0}, "mean_difference": -14.9, "mean_absolute_difference_as_percent_of_the_mean_size": 5.9, "mean_absolute_difference_in_changes_between_members_as_percent_of_their_mean_size": 4.4}, "HSE06 against r²SCAN+rVV10": {"on_each_member's_sign": {"agree": 6, "disagree": 0}, "on_each_pair's_order": {"agree": 15, "disagree": 0}, "mean_difference": 6.83, "mean_absolute_difference_as_percent_of_the_mean_size": 2.8, "mean_absolute_difference_in_changes_between_members_as_percent_of_their_mean_size": 2.2}}}, {"quantity": "the barrier on the lowest free path found, in meV per formula unit", "methods_and_checks": ["DFT, from structures that the learned potential PET-MAD proposed. Each semilocal functional has its own relaxations, and any other method is a single point on those of r²SCAN+rVV10. A barrier is its top over the starting state, so it leaves out the larger climb from any lower structure on the way. On a free path the rows of atoms needn't reverse in step, so its barrier depends on the cell's size. The main method is r²SCAN+rVV10. The other methods have only the saddle that is highest in the main one. Barriers have no measured values. The nearest checks against measurements follow, for r²SCAN+rVV10. The steepest slope of a uniform reversal's energy against its polarisation, in stress-free cells, against alloy films' coercive fields: 4.0 times as large on 9 values (mark 50%). This missed our marks. In clamped AlScN it's 6 times. Films switch by nuclei and moving walls. That slope's relative changes, against those of coercive fields: the changes are 39% off; 12 of 14 go the right way. This met our marks."], "members": [{"member": "n = 0 (Ga48N48)", "r²SCAN+rVV10": 126.2, "r²SCAN": 120.0, "PBEsol": 118.5, "LDA": 126.6, "HSE06": 116.4}, {"member": "n = 8 (Ga40Sc8N48)", "r²SCAN+rVV10": 100.8, "r²SCAN": 95.1, "PBEsol": 94.2, "LDA": 100.8, "HSE06": 91.7}, {"member": "n = 12 (Ga36Sc12N48)", "r²SCAN+rVV10": 93.8, "r²SCAN": 88.3, "PBEsol": 87.8, "LDA": 94.4, "HSE06": 85.2}, {"member": "n = 16 (Ga32Sc16N48)", "r²SCAN+rVV10": 84.6, "r²SCAN": 80.4, "PBEsol": 79.1, "LDA": 84.2, "HSE06": 78.1}, {"member": "n = 20 (Ga28Sc20N48)", "r²SCAN+rVV10": 75.9, "r²SCAN": 71.9, "PBEsol": 71.1, "LDA": 75.9, "HSE06": 70.0}, {"member": "n = 24 (Ga24Sc24N48)", "r²SCAN+rVV10": 55.7, "r²SCAN": 60.2, "PBEsol": 47.8, "LDA": 44.1, "HSE06": 59.9}], "agreement": {"margin": 2.0, "all methods": {"on_each_member's_sign": {"agree": 6, "disagree": 0}, "on_each_pair's_order": {"agree": 15, "disagree": 0}}, "r²SCAN against r²SCAN+rVV10": {"on_each_member's_sign": {"agree": 6, "disagree": 0}, "on_each_pair's_order": {"agree": 15, "disagree": 0}, "mean_difference": -3.52, "mean_absolute_difference_as_percent_of_the_mean_size": 5.6, "mean_absolute_difference_in_changes_between_members_as_percent_of_their_mean_size": 13.7}, "PBEsol against r²SCAN+rVV10": {"on_each_member's_sign": {"agree": 6, "disagree": 0}, "on_each_pair's_order": {"agree": 15, "disagree": 0}, "mean_difference": -6.42, "mean_absolute_difference_as_percent_of_the_mean_size": 7.2, "mean_absolute_difference_in_changes_between_members_as_percent_of_their_mean_size": 5.2}, "LDA against r²SCAN+rVV10": {"on_each_member's_sign": {"agree": 6, "disagree": 0}, "on_each_pair's_order": {"agree": 15, "disagree": 0}, "mean_difference": -1.83, "mean_absolute_difference_as_percent_of_the_mean_size": 2.4, "mean_absolute_difference_in_changes_between_members_as_percent_of_their_mean_size": 14.5}, "HSE06 against r²SCAN+rVV10": {"on_each_member's_sign": {"agree": 6, "disagree": 0}, "on_each_pair's_order": {"agree": 15, "disagree": 0}, "mean_difference": -5.95, "mean_absolute_difference_as_percent_of_the_mean_size": 8.2, "mean_absolute_difference_in_changes_between_members_as_percent_of_their_mean_size": 18.7}}}, {"quantity": "the polarisation that reverses by the layered hexagonal structure, in μC/cm²", "methods_and_checks": ["DFT, from structures that the learned potential PET-MAD proposed. Each semilocal functional has its own relaxations, and any other method is a single point on those of r²SCAN+rVV10. The nearest checks against measurements follow, for r²SCAN+rVV10. The polarisation, against the remanent one of AlScN, AlBN, AlYN, AlGdN, GaScN and ZnMgO films: 7% off on 15 values (mark 10%); the changes are 37% off; 6 of 6 go the right way. This met our marks."], "members": [{"member": "n = 0 (Ga48N48)", "r²SCAN+rVV10": 134.2, "r²SCAN": 133.5, "PBEsol": 133.7, "LDA": 136.6}, {"member": "n = 8 (Ga40Sc8N48)", "r²SCAN+rVV10": 126.6, "r²SCAN": 126.1, "PBEsol": 126.5, "LDA": 129.0}, {"member": "n = 12 (Ga36Sc12N48)", "r²SCAN+rVV10": 121.8, "r²SCAN": 121.6, "PBEsol": 122.0, "LDA": 124.2}, {"member": "n = 16 (Ga32Sc16N48)", "r²SCAN+rVV10": 116.6, "r²SCAN": 116.6, "PBEsol": 116.7, "LDA": 118.6}, {"member": "n = 20 (Ga28Sc20N48)", "r²SCAN+rVV10": 109.4, "r²SCAN": 110.2, "PBEsol": 109.7, "LDA": 110.4}, {"member": "n = 24 (Ga24Sc24N48)", "r²SCAN+rVV10": 99.6, "r²SCAN": 102.0, "PBEsol": 99.2, "LDA": 96.6}], "agreement": {"margin": 0.3, "all methods": {"on_each_member's_sign": {"agree": 6, "disagree": 0}, "on_each_pair's_order": {"agree": 15, "disagree": 0}}, "r²SCAN against r²SCAN+rVV10": {"on_each_member's_sign": {"agree": 6, "disagree": 0}, "on_each_pair's_order": {"agree": 15, "disagree": 0}, "mean_difference": 0.3, "mean_absolute_difference_as_percent_of_the_mean_size": 0.6, "mean_absolute_difference_in_changes_between_members_as_percent_of_their_mean_size": 8.5}, "PBEsol against r²SCAN+rVV10": {"on_each_member's_sign": {"agree": 6, "disagree": 0}, "on_each_pair's_order": {"agree": 15, "disagree": 0}, "mean_difference": -0.0667, "mean_absolute_difference_as_percent_of_the_mean_size": 0.2, "mean_absolute_difference_in_changes_between_members_as_percent_of_their_mean_size": 2.6}, "LDA against r²SCAN+rVV10": {"on_each_member's_sign": {"agree": 6, "disagree": 0}, "on_each_pair's_order": {"agree": 15, "disagree": 0}, "mean_difference": 1.2, "mean_absolute_difference_as_percent_of_the_mean_size": 1.9, "mean_absolute_difference_in_changes_between_members_as_percent_of_their_mean_size": 13.8}}}]}